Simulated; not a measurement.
{"formula": "Cs2PbTa6Cl18", "space_group": "R-3", "property": "band gap under pressure", "method": {"name": "r²SCAN, from cells of slightly less and more volume with the shape and atoms relaxed, at 0 K", "program": "dft", "known_error": "In our tests of r²SCAN on nine mostly stiff crystals without moments, the gap's dE/d ln V was on average 1.0 eV from the measured one and its dE/dP 7 meV per GPa, though a soft crystal's error per GPa can be many times that."}, "notes": ["The slopes leave out spin–orbit coupling, which can change them.", "The remaining notes are on the crystal's structure and ground state.", "Without spin–orbit coupling, the gap in r²SCAN of a compound of Pb, Bi or Po can be far wider than the real one, as it is in PbTe and Bi₂Te₃.", "With spin–orbit coupling a gap in r²SCAN is usually too narrow, so it needn't be nearer the real one than the gap without."], "caution": "Some of these results are doubtful; see the notes after them.", "structure": {"cell": {"a": 9.58, "c": 26.344}, "sites": [["Cs", "6c", 0, 0, 0.276], ["Pb", "3a", 0, 0, 0], ["Ta", "18f", 0.036, 0.1891, 0.5446], ["Cl", "18f", 0.0196, 0.2578, 0.936], ["Cl", "18f", 0.0426, 0.2263, 0.3932], ["Cl", "18f", 0.0637, 0.259, 0.1661]], "relaxed_in": "r²SCAN", "starting_structure": "a measured one from the Crystallography Open Database"}, "values": {"gap_slope_with_pressure_meV_per_GPa": -21.4, "gap_slope_with_log_volume_eV": 0.46, "least_direct_gap_slope_with_log_volume_eV": 0.39, "hydrostatic_bulk_modulus_GPa": 21.5}, "ground_state": {"method": "r²SCAN", "program": "dft", "energy_above_hull_meV_per_atom": 0, "band_gap_eV": 1.54, "band_gap_with_spin_orbit_eV": 1.36, "magnetic_order": "none"}, "notes_on_the_results": {"notes": ["With 2% less and more volume (steps of 0.02 in ln V), and the shape and atoms relaxed, the pressure changes by +0.47 and −0.39 GPa, which is a bulk modulus of 21.5 GPa. Each 1% of volume changes a by 0.39% and c by 0.22%.", "The r²SCAN gap changes by −9 meV when squeezed and by +9 meV when stretched, so dE/d ln V is 0.46 eV and dE/dP is −21.4 meV per GPa.", "The least direct gap changes by −8 meV when squeezed and by +8 meV when stretched, so its dE/d ln V is 0.39 eV and its dE/dP is −18.2 meV per GPa.", "A slope of under 1 eV in the volume is within the method's error, so even its sign is unsure."]}, "run_times": {"this_property": ["r²SCAN relaxation in a fixed cell, 5 runs (27 atoms, 4×4×4 k-mesh): from 14 s (1 step) to 34 s (5 steps) on 16 vCPUs (AMD EPYC), summing to 1.9 min.", "r²SCAN single point with band energies, 3 runs (27 atoms, 16 k-points, bands at 29 k-points): 12 to 13 s each on 16 vCPUs (AMD EPYC), summing to 38 s.", "Together these used 40 vCPU-minutes."]}}